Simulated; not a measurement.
{"film": "amorphous Ga–Zn oxide (Ga:Zn = 1:1)", "defect": "one added H", "method": "Plane-wave PAW DFT in VASP 6.6.1, with the potentials In_d, Ga_d_GW, Zn, O and H, at 450 eV, in a periodic amorphous cell of about 72 metal atoms, made self-consistent at the one k-point (¼, ¼, ¼). Each run begins with a rough one in PBEsol, which in a charged cell gives a BRMIX warning, as it starts from neutral atoms. Every run is a single point at a structure that r²SCAN relaxed in our DFT code, in a cell that a learned potential had quenched. A defect's structure is a minimum from a search about one site. It needn't be the lowest there, nor its charge the stable one. The cell has one defect for about 100 O, and a uniform background cancels any charge. Its O are matched to the perfect film's by the least movement, which also names any vacant site, and a distance from the defect is from the nearest of that site and its H. r²SCAN and LAK are meta-GGAs, and HSE06 is a screened hybrid. A shift is a core electron's binding energy, as XPS sees it, less its element's mean in the perfect cell. An initial-state shift has no hole, and is that of the depth of r²SCAN's 1s level, for the metals too. A shift with the hole comes from the cost in total energy of taking an electron from one atom's O 1s, In 3d, Ga 2p or Zn 2p shell and out of the cell, while the valence electrons relax, without spin, and the atoms and the other core electrons are held. That cost less the 1s level's depth is set against its mean over eight O, or two atoms of that metal, drawn at random from the perfect cell, and the difference is added to the initial-state shift. A defect's cell is aligned with the perfect one on the levels of the half of the atoms that lie furthest from the defect. The atoms described are any hydroxyl's O, the nearest metal to any H on metal and, where electrons are trapped, the nearby metal or pair of metals whose spheres gain most s electrons in r²SCAN. Beside an H, those must also match the metals that hold the electrons in our DFT code. If that leaves no O or no metal, the most changed one is added, which is that within 4 Å whose 1s level the defect moves most, up or down. In, Ga and Zn count as bonded to O within 2.65, 2.35 and 2.5 Å, and to H within 2.45, 2.2 and 2.25, and H to O within 1.3.", "film's_making": "The film is modelled by 8 cubic, periodic and stoichiometric cells of 162 atoms, with no surface and no hydrogen of their own. A learned potential cooled each from a melt, at 10 K/ps from 1,900 to 700 K, at no pressure. r²SCAN relaxed the cells to zero pressure, though a cube keeps a shear stress of about 1 GPa, and aged them: it put a vacancy (neutral, and +2) or a proton at each O, or a hydride beside each metal atom, relaxed, undid that and relaxed again, and kept any form that was over 0.04 eV lower with no O–O or metal–metal bond. A wider search can still find lower ones. A sputtered or ALD film isn't made so, and its structure may differ.", "known_errors": "An initial-state shift can have the wrong sign beside a defect: in our first 450 or so defects, r²SCAN's hole added 0.4 to 1.0 eV at a hydroxyl, and took 0.3 to 1.0 eV from a metal with trapped electrons, 0.2 ± 0.1 from a hydride's metal and 0.1 ± 0.2 from an O beside a vacancy. Beside a charged defect that was alone, with no free carriers, the shifts would be roughly 0.2 eV higher for each positive charge and lower for each negative one, which can be 100% of them, and that isn't added. The few drawn atoms leave the zero of the shifts with a hole unsure by about 0.04 eV, or 8% of a shift of 0.5 eV. In five defects' cells, a cutoff of 600 eV or four k-points moved r²SCAN's shifts by at most 0.01 eV, or 2% of their mean size. Between gases, such shifts were within about 5% of those of PySCF with all electrons, though each metal had only two or three gases. No larger cell was tried, and no second code has repeated a film.", "lab_check": "Against hydroxyls' measured O 1s shifts in eight crystalline hydroxides and oxyhydroxides, r²SCAN's were 14% (0.16 eV) off on average, mostly too small, which passes our bar of 25%. LAK's and HSE06's were 12% off. In amorphous InGaZnO₄, ZnGa₂O₄ and ZnAl₂O₄, seven separations of O 1s from a metal's line, less the same in that metal's own oxide, were 92% (0.23 eV) off in r²SCAN, which misses that bar, though the sources themselves scatter by 0.1 to 0.3 eV. The shifts of metal–metal bonds in GaSe and InSe had the right sign and were 33% too small, but are too few for a test. No shift at a vacancy or a hydride was checked.", "series": "XPS shifts: added H atoms in amorphous Ga–Zn oxide (Ga:Zn = 1:1)", "cell": {"name": "cell 8, site 161, from a later search", "atoms_with_no_defect": "Ga36 Zn36 O90", "side_Å": 12.65, "film's_density_g/cm³": 5.17}, "charge": "−1", "hydrogen_is": "H on metal", "atoms_within_4_Å_of_the_defect_or_described_below,_by_their_numbers_in_this_cell,_xyz_in_Å": "H 162: 0.00 0.00 0.00; Ga 3: 0.72 -1.30 -0.43; Zn 60: -0.18 2.10 -0.07; O 146: -1.51 1.16 1.26; O 93: 1.14 1.74 1.35; O 161: 2.51 -0.17 -0.50; O 76: -0.54 -1.75 -1.84; O 141: 0.16 -2.37 1.14; O 140: -0.34 1.78 -1.96; Ga 4: -0.12 1.05 2.50; Zn 52: -2.69 -0.45 0.87; Ga 10: 2.77 1.37 0.59; O 136: 0.13 -0.50 3.42; Ga 15: -0.72 -2.00 2.74; O 110: 1.61 -2.94 -1.05; Zn 48: 0.83 1.20 -3.38; O 148: -2.44 -1.69 2.28; O 82: -3.39 -1.39 -0.81; Zn 69: -1.94 1.40 -2.91; Ga 13: -2.38 -1.96 -2.35; Ga 11: 3.36 -0.34 -2.12; O 95: 2.04 -0.24 -3.43", "about_this_form": ["The perfect film here is a lower form of the cell, to which the search for this defect led, though the drawn atoms are the first form's.", "This form came from a search for H on metal, which usually isn't the lowest at this charge: in r²SCAN a hydroxyl beside a metal–metal bond is often lower.", "The film doesn't go back once this defect is undone, so its changes include a lasting rearrangement."], "atoms": [{"line": "O 1s of atom 161", "is": "the most changed O within 4 Å", "neighbours_(and_how_many_O_each_metal_has)": "Ga at 1.83 Å (4 O), Ga at 1.90 Å (4 O), Ga at 2.12 Å (4 O)", "from_the_defect_Å": 2.57, "in_the_perfect_film": "Ga at 1.87 Å (4 O), Ga at 1.90 Å (4 O), Ga at 1.94 Å (4 O)", "moved_from_there_Å": 0.06, "initial-state_shift_in_r²SCAN_eV": 0.2, "of_which_the_change_from_the_perfect_film_eV": -0.62, "shift_with_the_hole_eV": {"r²SCAN": 0.23, "LAK": 0.26, "HSE06": 0.24}}, {"line": "Ga 2p of atom 3", "is": "the nearest metal to an H on metal", "neighbours": "O at 1.95, 1.96, 1.98 and 2.12 Å; H at 1.55 Å; nearest metal Ga at 2.82 Å", "from_the_defect_Å": 1.55, "in_the_perfect_film": "O at 1.79, 1.87, 1.90 and 1.90 Å; nearest metal Ga at 3.08 Å", "moved_from_there_Å": 0.28, "initial-state_shift_in_r²SCAN_eV": 0.03, "of_which_the_change_from_the_perfect_film_eV": -0.3, "shift_with_the_hole_eV": {"r²SCAN": -0.23, "LAK": -0.18, "HSE06": -0.25}}], "other_atoms_within_4_Å": {"columns": "the atom (and its neighbours), its distance from the defect in Å, its initial-state shift in r²SCAN, and the change in that from the perfect film, in eV", "rows": ["Zn 60 (4 O and 1 H, was 4 O) 2.11 0.13 0.20", "O 146 (GaZn3) 2.28 0.16 0.06", "O 93 (Ga2Zn) 2.48 -0.33 -0.15", "O 76 (Ga3, was Ga2) 2.60 -0.66 0.04", "O 141 (Ga3) 2.64 -0.18 -0.50", "O 140 (Zn4) 2.67 -0.12 0.16", "Ga 4 (4 O) 2.72 -0.15 0.04", "Zn 52 (4 O) 2.87 0.05 0.34", "Ga 10 (4 O) 3.14 -0.17 -0.20", "O 136 (Ga2Zn) 3.46 0.06 0.01", "Ga 15 (4 O) 3.47 -0.45 -0.11", "O 110 (Ga2Zn) 3.51 -0.26 -0.41", "Zn 48 (4 O) 3.68 0.16 0.03", "O 148 (GaZn2) 3.74 -0.51 0.02", "O 82 (Ga2Zn2, was Ga2Zn) 3.75 0.58 0.48", "Zn 69 (4 O, was 5 O) 3.76 0.30 0.16", "Ga 13 (5 O, was 4 O) 3.88 0.12 0.12", "Ga 11 (4 O) 3.99 0.18 -0.21", "O 95 (Ga2Zn) 4.00 0.41 -0.03"]}, "initial-state_shifts_in_r²SCAN_of_the_cell's_90_O": {"mean_change_from_the_perfect_film_of_the_11_within_4_Å_eV": -0.09, "greatest_eV": {"here": 0.94, "at_the_same_sites_in_the_perfect_film": 0.97}, "number_over_+0.8_eV": {"here": 1, "at_the_same_sites_in_the_perfect_film": 3}}, "rough_addition_to_the_shifts_beside_the_defect_if_it_were_alone,_with_no_background_or_free_carriers,_as_a_point_charge_in_the_film's_calculated_static_permittivity_eV": -0.24, "mean_seconds_for_one_hole_on_16_vCPUs,_with_the_last_two_starting_from_r²SCAN's_orbitals": {"the start in PBEsol": 202, "r²SCAN": 234, "LAK": 224, "HSE06": 2072}, "run_times": ["r²SCAN ground state, with core levels and field gradients, in VASP, 2 runs (162 to 163 atoms): 586 to 736 s each on 16 vCPUs (AMD EPYC, Intel Xeon).", "single points with a core hole in r²SCAN, then LAK, then HSE06, in VASP, 2 runs (163 atoms): 2,713 to 2,753 s each on 16 vCPUs (AMD EPYC, Intel Xeon).", "LAK ground state, with core levels and field gradients, in VASP (163 atoms): 643 s on 16 vCPUs (AMD EPYC).", "HSE06 ground state, with core levels and field gradients, in VASP (163 atoms): 3,078 s on 16 vCPUs (AMD EPYC)."]}